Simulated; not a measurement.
{"formula": "CaLa2MgCo", "space_group": "P4/mmm", "property": "electric field gradients and quadrupole couplings", "method": {"name": "r²SCAN", "program": "dft", "known_error": "In our tests on 74 crystals, 83 quadrupole couplings of various elements lay typically 10% from the measured ones, and within 25% four times in five, though small ones can be far off."}, "notes": ["The gradients are for atoms at rest. Vzz is the tensor's principal value of largest size. A coupling is the size of eQVzz/h, for the isotope's tabulated quadrupole moment Q (Stone, IAEA, INDC(NDS)-0833, 2021).", "The remaining notes are on the crystal's structure and ground state.", "r²SCAN puts the magnetic metals Cr, Fe and Co too low in energy beside many of their compounds, so one that has been made can seem unstable, most of all where that element is among its competing phases."], "caution": "Some of these results are doubtful; see the notes after them.", "values": {"sites": {"Ca": {"Vzz_1e21_V_per_m2": -0.79, "asymmetry": 0.0, "isotope": "43Ca", "quadrupole_coupling_size_MHz": 0.781, "highest_NQR_line_MHz": 0.167}, "La": {"Vzz_1e21_V_per_m2": -6.09, "asymmetry": 0.71, "isotope": "139La", "quadrupole_coupling_size_MHz": 30.3, "highest_NQR_line_MHz": 6.15}, "Mg": {"Vzz_1e21_V_per_m2": -3.12, "asymmetry": 0.0, "isotope": "25Mg", "quadrupole_coupling_size_MHz": 15.0, "highest_NQR_line_MHz": 4.5}, "Co": {"Vzz_1e21_V_per_m2": -10.7, "asymmetry": 0.0, "Vzz_axis": "along c (towards a neighbouring Mg)", "isotope": "59Co", "quadrupole_coupling_size_MHz": 109, "highest_NQR_line_MHz": 23.3}}}, "structure": {"cell": {"a": 5.308, "c": 5.38}, "sites": [["Ca", "1a", 0, 0, 0], ["La", "2e", 0, 0.5, 0.5], ["Mg", "1c", 0.5, 0.5, 0], ["Co", "1d", 0.5, 0.5, 0.5]], "relaxed_in": "r²SCAN", "starting_structure": "a calculated one from the Alexandria database"}, "ground_state": {"method": "r²SCAN", "program": "dft", "energy_above_hull_meV_per_atom": 88, "magnetic_order": "none"}, "notes_on_the_results": {"notes": ["By Löwdin's projections, Co's d orbitals hold 8.07 electrons, and dxy + dx²−y² − (dxz + dyz)/2 − dz² is −0.08, with z along the axis of Vzz. These counts move charge from anions to cations, so they compare only between sites with like neighbours, and to about 0.03 electron. A positive imbalance makes Vzz more positive, but uneven p orbitals, which aren't counted, often outweigh it.", "At Ca, La and Mg, a coarser mesh of k-points may change the gradient by up to a quarter, or by 0.04 × 10²¹ V/m² where it is small."]}, "run_times": {"this_property": ["r²SCAN single point with electric field gradients, 2 runs (5 atoms): 19 s (1,152 k-points) and 34 s (2,592 k-points) on 4 vCPUs (AMD EPYC).", "r²SCAN single point (5 atoms, 588 k-points): 12 s on 4 vCPUs (AMD EPYC).", "Together these used 4.3 vCPU-minutes."]}}